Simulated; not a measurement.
{"formula": "HgZnSe2", "space_group": "I-42d", "property": "point defect", "of": {"defect": "Se on Zn's site"}, "method": {"name": "r²SCAN+rVV10 supercell at one k-point, searched from several starting structures in PBEsol, corrected for its size, and set against HSE06's band edges", "program": "VASP 6.6.1, with our DFT code for the band edges and the permittivity, and pydefect 0.10.1 for the correction"}, "caution": "Some of these results are doubtful; see the notes after them.", "values": {"host_band_gap_eV": 1.0, "stable_charges": [2, 1, 0], "further_charges_may_be_stable": true, "transition_levels": [{"charges": "+2/+1", "above_valence_band_eV": 0.21, "below_conduction_band_eV": 0.79}, {"charges": "+1/0", "above_valence_band_eV": 0.42, "below_conduction_band_eV": 0.58}], "formation_energy_with_fermi_level_at_valence_band_top_eV": {"+2": 0.9, "+1": 1.12, "0": 1.53}, "formation_energy_with_fermi_level_in_mid_gap_eV": 1.53, "growth_for_these_energies": {"favours_the_defect": "most", "chemical_potentials_from_elements_at_0_K_eV": {"Se": 0.0, "Zn": -1.66}, "in_equilibrium_with": ["the phases into which the crystal would decompose, in its place", "elemental Se", "solid ZnSe from the Materials Project"]}, "opposite_growth": {"chemical_potentials_from_elements_at_0_K_eV": {"Se": -0.51, "Zn": -1.15}, "in_equilibrium_with": ["the phases into which the crystal would decompose, in its place", "elemental Hg", "solid HgSe from the Materials Project", "solid ZnSe from the Materials Project"], "adds_to_formation_energy_eV": 1.01}, "unpaired_electrons": {"+2": 0, "+1": 1, "0": 0}, "capture_of_a_carrier": {"charge_before": 1, "captures": "electron", "zero_phonon_line_eV": 0.58, "relaxation_energy_eV": 0.43, "mean_phonon_energy_meV": 18, "huang_rhys_factor": 24.0, "classical_barrier_to_nonradiative_capture_eV": 0.01, "emission_peak_if_radiative_eV": null, "emission_width_at_300_K_eV": null}}, "structure": {"cell": {"a": 5.914, "c": 11.631}, "sites": [["Hg", "4a", 0, 0, 0], ["Zn", "4b", 0, 0, 0.5], ["Se", "8d", 0.2815, 0.25, 0.125]], "relaxed_in": "r²SCAN+rVV10", "starting_structure": "a calculated one from the Alexandria database"}, "ground_state": {"method": "r²SCAN+rVV10", "program": "our DFT code", "energy_above_hull_meV_per_atom": 17, "magnetic_order": "none"}, "notes_on_the_results": {"notes": ["Charges from +4 to 0 were calculated, in a supercell of 48 atoms whose images lie 11.0 Å apart. There, at one mean-value k-point, away from Γ, VASP relaxed 19 defect structures with PBEsol, and then, with r²SCAN+rVV10, the best at each charge that the defect held. A relaxation stops, often at its first step in the second functional, once it is predicted to gain under 4 meV more in the first or 8 meV in the second, and that gain is counted. One that runs out of steps may have up to 50 meV left. The size correction (after Kumagai and Oba) uses a static permittivity of 14.5 to 17.3 by axis, from our DFT code's perturbation theory with r²SCAN. That functional gives this crystal a direct gap of only 0.48 eV, so the permittivity is a rough one, from a coarse k-mesh that avoids the points of high symmetry.", "Aligned by the mean electrostatic potential, HSE06's valence-band top lies 0.28 eV below r²SCAN+rVV10's, and its conduction-band bottom 0.29 eV above r²SCAN+rVV10's, whose gap is 0.44 eV with the supercell's settings. These values leave out spin–orbit coupling, which narrows the ground state's gap by 0.08 eV. Unless it is said below, a deep level stays put while those edges move, so its depth changes by that edge's shift.", "At a charge of +2, it has 4 Se at 2.52 to 2.60 Å, where Zn had 4 Se at 2.44 Å. At a charge of +1, with one unpaired electron and 76% of the atoms' spin on two Se, it has 4 Se at 2.54 to 3.02 Å, where Zn had 4 Se at 2.44 Å, and lies 0.6 Å off the site. At a charge of 0, it has 3 Se at 2.52 to 2.60 Å, where Zn had 4 Se at 2.44 Å (of which 1 Se is now 3.35 Å away), and lies 1.0 Å off the site.", "These energies put the crystal 17 meV per atom above its competing phases of other formulas, which is within the functional's error, so it is taken as level with them, which narrows the chemical potentials' range or fixes them.", "At a charge of +1 the defect can capture an electron from the conduction-band bottom, which frees 0.58 eV. The atoms then move, by 7.0 amu^½ Å in mass-weighted distance, and give 0.43 eV to phonons, so the emission peaks at 0.15 eV. Of that relaxation, 0.10 eV is the correction for the cell's size, mostly for the ions' polarisation beyond it. The motion and its forces are only those within the cell. By the forces that set off that motion, the phonons' mean energy is 18 meV, and so the Huang–Rhys factor is 24. That makes the band 0.21 eV wide at half its height in the cold, and 0.36 eV at 300 K. The two states' parabolas cross 0.01 eV up, which is the classical barrier to capture without light. Any error in HSE06's gap passes into these energies. Stiff modes rule the phonons' mean energy, so the Huang–Rhys factor is a lower bound. By these energies so much of what the capture frees goes to phonons that it would hardly give light, so its peak and width are only for information. In our tests in GaN, this method's emission peaks were 0.15 to 0.9 eV too low.", "No run was made at a negative charge, since the search stops where PBEsol shows no level of the defect's own for more electrons, so such a state isn't ruled out. That near the valence-band top, and at so high a charge, (+2/+1) may not lie in the gap at all, given the error of the correction for the cell's size.", "The level (+2/+1) lies inside r²SCAN's own valence band, and would leave the gap if it moved with that edge to HSE06's. The charge +1 is stable by only 0.10 eV, which is within this method's error, so it may not be stable at all. Only the nearest neighbours are listed, so longer bonds may be left out.", "The remaining notes are on the crystal's structure and ground state.", "Only estimates put some other structures of this formula higher, so one may still be lower. They rest partly on a stored DFT result in our DFT code's r²SCAN, shifted by a fit to the scale of our DFT code's r²SCAN+rVV10, and partly on a structure that a learned potential relaxed, and DFT didn't.", "In r²SCAN+rVV10, a gap as narrow as this crystal's is often half the real one, or less."], "on_the_method": {"known_error": "This sort of defect wasn't checked systematically, but donors' levels deeper than 0.1 eV were 0.4 eV from measured ones on average, and anion vacancies' 0.6 eV; formation energies were 0.5 eV off for Schottky and Frenkel pairs, nearly all in halides, and a like calculation of neutral oxygen vacancies was 0.8 eV off."}}, "run_times": {"this_property": ["Our DFT code, r²SCAN single point, 2 runs (8 atoms): 8 s (75 k-points) and 15 s (200 k-points) on 4 vCPUs (AMD EPYC).", "Our DFT code, r²SCAN single point with band energies, 2 runs (8 atoms, 147 k-points): 8 s (bands at 3 k-points) and 23 s (bands at 70 k-points) on 4 vCPUs (AMD EPYC).", "Our DFT code, HSE06 single point (8 atoms, 75 k-points): 44 s on 16 vCPUs (Intel Xeon).", "Our DFT code, r²SCAN single point with band energies (8 atoms, 5×5×5 k-mesh, bands at 4 k-points): 14 s on 4 vCPUs (Intel Xeon).", "Our DFT code, r²SCAN DFPT permittivity and Born charges with their ground state (8 atoms, 75 k-points): 23 min on 4 vCPUs (Intel Xeon).", "Our DFT code, r²SCAN DFPT Γ-point phonons with their ground state (8 atoms, 75 k-points): 12 min on 16 vCPUs (Intel Xeon).", "pydefect, finite-size charge corrections, 24 runs: 2 to 6 s each on 4 vCPUs (AMD EPYC), summing to 62 s.", "Its runs, timed or not, include those on the perfect crystal, and any on an element, but not those behind its hull of competing phases."]}}